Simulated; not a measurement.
{"formula": "C13H12HgN8", "space_group": "P-1", "property": "orbital make-up of the electronic states", "method": {"name": "r²SCAN+rVV10, with Löwdin's projections of the states", "program": "our DFT code", "known_error": "In our tests on 61 crystals, our DFT code and VASP agreed within 0.05 eV on a centre and 1 point on a share nine times in ten, but another choice of orbitals often changes a share by 10 to 60% of itself, and typically moves a centre by 0.1 eV, or by 0.3 for an early metal's d and 0.7 for a metal's p."}, "notes": ["Our DFT code projects the states on free atoms' orbitals, made orthogonal by Löwdin's method, and our own script averages over energy, so counts and shares are approximate.", "A shell's centre is the mean energy of the middle 80% of its filled states, over all its element's atoms, and its marks are the means around their 10% and 90% points. Its count includes its share of the bonds, so a formally empty shell has one too.", "What a shell has below the lowest energy that is counted, as in the 2s bands of N, O and F, is left out, so its count can be short.", "Energies are from the valence-band top, and states are counted down to −12 eV, or −17 for Hg 5d. A shell may have gaps between its marks, so its centre is a mean and needn't be a level. Weight in a distant band can pull a mark far out, and the centre too.", "The shares of the highest filled and the lowest empty state are means over any states that are degenerate with them. Those within 0.3 eV can differ, since a flatter band nearby can outweigh that state.", "The rest of the states lies in shells that aren't named, such as most elements' outer s, or in no orbital, as between the atoms. Most metals' empty p shells aren't projected on, so their neighbours' counts and shares take in part of that weight.", "These states are calculated without spin–orbit coupling, which would split Hg 5d.", "The remaining notes are on the crystal's structure and ground state.", "r²SCAN makes azides too stable beside N₂. So an azide can seem stable though the real one would release energy by giving off N₂."], "caution": "The crystal's structure or ground state is in some doubt; see the notes after the results.", "structure": {"cell": {"a": 6.55, "b": 10.319, "c": 11.632, "alpha": 70.42, "beta": 69.34, "gamma": 75.16}, "sites": [["Hg", "2i", 0.2124, 0.1111, 0.4834], ["C", "2i", 0.1816, 0.3984, 0.218], ["C", "2i", 0.196, 0.4765, 0.0935], ["C", "2i", 0.2026, 0.0755, 0.7664], ["C", "2i", 0.219, 0.4519, 0.303], ["C", "2i", 0.231, 0.1075, 0.8659], ["C", "2i", 0.2419, 0.2987, 0.6351], ["C", "2i", 0.2467, 0.3982, 0.5111], ["C", "2i", 0.2465, 0.6114, 0.0496], ["C", "2i", 0.2678, 0.2408, 0.847], ["C", "2i", 0.2736, 0.3378, 0.7304], ["C", "2i", 0.2584, 0.6965, 0.9157], ["C", "2i", 0.2661, 0.5884, 0.2605], ["C", "2i", 0.28, 0.6656, 0.1357], ["N", "2i", 0.1655, 0.0053, 0.3652], ["N", "2i", 0.2242, 0.048, 0.2509], ["N", "2i", 0.2084, 0.3637, 0.4255], ["N", "2i", 0.208, 0.1692, 0.6544], ["N", "2i", 0.2764, 0.0836, 0.1408], ["N", "2i", 0.2787, 0.6887, 0.5613], ["N", "2i", 0.326, 0.778, 0.5822], ["N", "2i", 0.3754, 0.8686, 0.6039], ["H", "2i", 0.0973, 0.7592, 0.9104], ["H", "2i", 0.1403, 0.2943, 0.2513], ["H", "2i", 0.1691, 0.4319, 0.0288], ["H", "2i", 0.1795, 0.9726, 0.7737], ["H", "2i", 0.227, 0.0295, 0.956], ["H", "2i", 0.2827, 0.5002, 0.4987], ["H", "2i", 0.2917, 0.2672, 0.9234], ["H", "2i", 0.2984, 0.4439, 0.7111], ["H", "2i", 0.2897, 0.6353, 0.3247], ["H", "2i", 0.305, 0.6309, 0.851], ["H", "2i", 0.3167, 0.7711, 0.104], ["H", "2i", 0.3781, 0.7679, 0.8801]], "relaxed_in": "r²SCAN+rVV10", "starting_structure": "a measured one from the Crystallography Open Database"}, "values": {"filled_shells": {"Hg 5d": {"electrons_per_atom": 9.9, "centre_eV": -5.52, "lower_mark_eV": -7.3, "upper_mark_eV": -3.7}, "C 2p": {"electrons_per_atom": 2.8, "centre_eV": -5.22, "lower_mark_eV": -9.5, "upper_mark_eV": -1.6}, "N 2p": {"electrons_per_atom": 3.3, "centre_eV": -4.54, "lower_mark_eV": -8.0, "upper_mark_eV": -0.3}, "H 1s": {"electrons_per_atom": 0.7, "centre_eV": -5.99, "lower_mark_eV": -10.0, "upper_mark_eV": -3.3}}, "shares_within_0.3_eV_of_the_valence_band_top_percent": {"N 2p": 88, "Hg 5d": 5, "C 2p": 4, "H 1s": 1, "the rest": 3}, "shares_within_0.3_eV_of_the_conduction_band_bottom_percent": {"C 2p": 66, "N 2p": 30, "H 1s": 1, "the rest": 3}, "shares_of_the_highest_filled_state_percent": {"N 2p": 88, "Hg 5d": 6, "C 2p": 3, "the rest": 2}, "shares_of_the_lowest_empty_state_percent": {"C 2p": 65, "N 2p": 31, "H 1s": 1, "the rest": 3}}, "ground_state": {"method": "r²SCAN+rVV10", "program": "our DFT code", "energy_above_hull_meV_per_atom": 318, "magnetic_order": "none"}, "notes_on_the_results": {"notes": ["The remaining notes are on the crystal's structure and ground state.", "Its volume ends 5% smaller than in the measured structure from which it began. The calculation leaves out thermal and zero-point expansion.", "In our tests on crystals of molecules, so narrow a gap in r²SCAN+rVV10 was typically 25 to 40% narrower than HSE06's, which may itself be too narrow."]}, "run_times": {"this_property": ["Our DFT code, r²SCAN+rVV10 single point with density of states (68 atoms, 36 k-points, 324-point k-mesh for the density of states): 6.5 min on 16 vCPUs (Intel Xeon)."]}}